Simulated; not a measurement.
{"formula": "Ca2Ir2Zn3In", "space_group": "Cm", "property": "Mössbauer parameters", "of": {"nucleus": "193Ir"}, "method": {"name": "r²SCAN", "program": "dft", "known_error": "These runs use's own PAW data, which differ from the ground state's."}, "notes": ["Spin–orbit coupling is left out, which can move the gradients at and beside Ir and In. In our tests it moved some heavy elements' by next to nothing, and Bi's in Bi₂Se₃ by over half."], "caution": "Some of these results are doubtful; see the notes after them.", "values": {"sites": {"Ir1": {"isomer_shift_mm_per_s": 0.79, "quadrupole_splitting_mm_per_s": 0.47, "Vzz_1e21_V_per_m2": 2.99, "asymmetry": 0.38, "Vzz_axis": "at 36° to its shortest bond (to Zn)"}, "Ir2": {"isomer_shift_mm_per_s": 0.75, "quadrupole_splitting_mm_per_s": -0.41, "Vzz_1e21_V_per_m2": -2.45, "asymmetry": 0.68, "Vzz_axis": "at 22° to its shortest bond (to Zn)"}}, "mean_isomer_shift_mm_per_s": 0.77}, "structure": {"cell": {"a": 10.383, "b": 4.198, "c": 7.286, "beta": 90.26}, "sites": [["Ca", "2a", 0, 0, 0], ["Ca", "2a", 0.1309, 0, 0.5205], ["Ir", "2a", 0.2786, 0, 0.0107], ["Ir", "2a", 0.8442, 0, 0.5271], ["Zn", "2a", 0.4013, 0, 0.7121], ["Zn", "2a", 0.7207, 0, 0.8292], ["Zn", "2a", 0.7189, 0, 0.2073], ["In", "2a", 0.4231, 0, 0.3194]], "relaxed_in": "r²SCAN", "starting_structure": "a calculated one from the Open Quantum Materials Database"}, "ground_state": {"method": "r²SCAN", "program": "dft", "energy_above_hull_meV_per_atom": 68, "magnetic_order": "none"}, "notes_on_the_results": {"notes": ["The parameters are for atoms at rest. Velocities are for the γ ray of 73 keV. The splitting has the sign of eQVzz, for the ground level's tabulated quadrupole moment Q of +751 mb (Stone, IAEA, INDC(NDS)-0833, 2021). A site's number counts its element's sites in the structure's order.", "At Ir2, a coarser mesh of k-points changes the quadrupole splitting by 0.03 mm/s.", "By Löwdin's projections in the DFT code, Ir1's d orbitals hold 8.56 electrons, and dxy + dx²−y² − (dxz + dyz)/2 − dz² is −0.04, with z along the axis of Vzz; Ir2's d orbitals hold 8.50 electrons, and dxy + dx²−y² − (dxz + dyz)/2 − dz² is +0.05, with z along the axis of Vzz. These counts move charge from anions to cations, so they compare only between sites with like neighbours, and to about 0.03 electron. A positive imbalance makes Vzz more positive, but uneven p orbitals, which aren't counted, often outweigh it.", "The isomer shift is against Ir metal, from the density at the nucleus by a straight line that is fitted to the measured shifts of 7 sites. So few sites make the known error itself unsure, and five of them are complex ions, which we calculated in salts of our own choice."]}, "run_times": {"this_property": ["r²SCAN single point with electric field gradients (8 atoms, 2,520 k-points): 49 s on 16 vCPUs (Intel Xeon).", "r²SCAN single point with electric field gradients on a coarser k-mesh as a check (8 atoms, 1,296 k-points): 53 s on 4 vCPUs (Intel Xeon).", "r²SCAN single point (8 atoms, 576 k-points): 22 s on 16 vCPUs (AMD EPYC).", "Together these used 22 vCPU-minutes."]}}